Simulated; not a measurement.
{"series": "Adsorption of the hydrides of group 16 on bare α-Al₂O₃(0001), beyond DFT", "what_changes": "the element", "about": "These values are gathered from the members' own records, and the series may have further members that aren't given here. A pair of members is compared in the methods that have both. The methods disagree on it if two put it in opposite orders, each by more than any stated margin, and it's otherwise too close to tell if one is within that margin. Signs are counted likewise. A percentage is null where the mean size is within the margin. Agreement between methods doesn't show that they're right.", "quantities": [{"quantity": "adsorption energy, in eV", "methods_and_checks": ["Plane-wave PAW DFT, with one adsorbate in a periodic slab's cell. A learned potential proposed the poses, r²SCAN+rVV10 relaxed the best, and the other functionals took its lowest structure, which they relaxed again on metals and left as it was elsewhere, so another form may be lower in them. Each value is for the lowest structure found in which the adsorbate stays whole, counted from the clean slab and the free adsorbate, and is negative for binding. A member that reacted in every start, or in effect in its lowest structure, is missing. Reactions weren't searched for and no barrier was calculated, so a member with no remark on a lower product may be only metastable too. Members can also differ in their cell, as each one's coverage shows, and unlike surfaces in their slab's thickness and in how fully they're ended. The methods beyond DFT are single points on r²SCAN+rVV10's structures. The RPA takes the whole slab and PBEsol's orbitals, and rSE adds renormalised single excitations. A CCSD(T)-corrected value is RPA+rSE's on the slab, or failing that r²SCAN+rVV10's, plus CCSD(T)'s difference from it on a capped cluster."], "members": [{"member": "H2O", "note": "0.7 per nm²; O bonded to the surface's Al at 1.93 Å; in RPA+rSE its class passed our check against measurements", "RPA+rSE": -1.36, "RPA": -1.28, "r²SCAN+rVV10": -1.43, "rev-vdW-DF2": -1.27, "RPBE-D3": -1.16, "HSE06-D3": -1.38, "ωB97M-V": -1.37}, {"member": "H2S", "note": "0.7 per nm²; S bonded to the surface's Al at 2.44 Å, hydrogen-bonded; the search also met a lower product of a reaction, at -1.61 eV in r²SCAN+rVV10; in r²SCAN+rVV10 its class is unchecked against measurements; in RPA+rSE its class passed our check against measurements", "RPA+rSE": -0.96, "RPA": -0.82, "r²SCAN+rVV10": -1.02, "rev-vdW-DF2": -0.93, "RPBE-D3": -0.93, "HSE06-D3": -1.08, "ωB97M-V": -0.93}], "agreement": {"margin": 0.05, "all methods": {"on_each_member's_sign": {"agree": 2, "disagree": 0}, "on_each_pair's_order": {"agree": 1, "disagree": 0}}, "RPA against RPA+rSE": {"on_each_member's_sign": {"agree": 2, "disagree": 0}, "on_each_pair's_order": {"agree": 1, "disagree": 0}, "mean_difference": 0.11, "mean_absolute_difference_as_percent_of_the_mean_size": 9.5, "mean_absolute_difference_in_changes_between_members_as_percent_of_their_mean_size": 15.0}, "r²SCAN+rVV10 against RPA+rSE": {"on_each_member's_sign": {"agree": 2, "disagree": 0}, "on_each_pair's_order": {"agree": 1, "disagree": 0}, "mean_difference": -0.065, "mean_absolute_difference_as_percent_of_the_mean_size": 5.6, "mean_absolute_difference_in_changes_between_members_as_percent_of_their_mean_size": 2.5}, "rev-vdW-DF2 against RPA+rSE": {"on_each_member's_sign": {"agree": 2, "disagree": 0}, "on_each_pair's_order": {"agree": 1, "disagree": 0}, "mean_difference": 0.06, "mean_absolute_difference_as_percent_of_the_mean_size": 5.2, "mean_absolute_difference_in_changes_between_members_as_percent_of_their_mean_size": 15.0}, "RPBE-D3 against RPA+rSE": {"on_each_member's_sign": {"agree": 2, "disagree": 0}, "on_each_pair's_order": {"agree": 1, "disagree": 0}, "mean_difference": 0.115, "mean_absolute_difference_as_percent_of_the_mean_size": 9.9, "mean_absolute_difference_in_changes_between_members_as_percent_of_their_mean_size": 42.5}, "HSE06-D3 against RPA+rSE": {"on_each_member's_sign": {"agree": 2, "disagree": 0}, "on_each_pair's_order": {"agree": 1, "disagree": 0}, "mean_difference": -0.07, "mean_absolute_difference_as_percent_of_the_mean_size": 6.0, "mean_absolute_difference_in_changes_between_members_as_percent_of_their_mean_size": 25.0}, "ωB97M-V against RPA+rSE": {"on_each_member's_sign": {"agree": 2, "disagree": 0}, "on_each_pair's_order": {"agree": 1, "disagree": 0}, "mean_difference": 0.01, "mean_absolute_difference_as_percent_of_the_mean_size": 1.7, "mean_absolute_difference_in_changes_between_members_as_percent_of_their_mean_size": 10.0}}}]}